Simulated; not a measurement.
{"formula": "KIBrF", "space_group": "R3m", "property": "spin–orbit splittings at the band edges", "method": {"name": "r²SCAN with spin–orbit coupling", "program": "dft", "known_error": "In our tests on 11 semiconductors with no atom heavier than tellurium, r²SCAN's split-off energies were typically 5% under the measured ones (in Carrier and Wei, arXiv:cond-mat/0403409), while its gaps are usually too narrow, and its spin splittings have had only one test against measurement (Sakano et al., arXiv:1205.3005)."}, "notes": ["The bands, and so the gap, were made self-consistent with spin–orbit coupling, with no atom moved.", "Coordinates of k are in the reciprocal axes of the conventional cell.", "The remaining notes are on the crystal's structure and ground state.", "The gap of a halide in r²SCAN+rVV10 is typically 25 to 35% too narrow, by our tests.", "With spin–orbit coupling a gap in r²SCAN+rVV10 is usually too narrow, so it needn't be nearer the real one than the gap without."], "structure": {"cell": {"a": 4.471, "c": 22.267}, "sites": [["K", "3a", 0, 0, 0], ["I", "3a", 0, 0, 0.4565], ["Br", "3a", 0, 0, 0.5739], ["F", "3a", 0, 0, 0.3566]], "relaxed_in": "r²SCAN+rVV10", "starting_structure": "a calculated one from the Open Quantum Materials Database"}, "values": {"r²SCAN_gap_without_the_coupling_eV": 1.81, "r²SCAN_gap_with_the_coupling_eV": 1.55, "valence_top_at": "Γ", "conduction_bottom_at": "near k = (0.02, 0.01, 1.49)", "valence_spin_splitting_meV": 0, "valence_spin_splitting_coefficient_α_eV_Å": "under 0.05", "conduction_spin_splitting_meV": 12, "conduction_spin_splitting_coefficient_α_eV_Å": 0.15}, "ground_state": {"method": "r²SCAN+rVV10", "program": "dft", "energy_above_hull_meV_per_atom": 59, "magnetic_order": "none"}, "notes_on_the_results": {"notes": ["Without the coupling, neither edge is a threefold level that lies clear of the other bands, so no split-off energy is given.", "Spins at the valence edge: the band's two branches lie within 1 meV of each other. Near Γ they have no splitting that is linear in k, or one with a coefficient under 0.05 eV Å.", "Spins at the conduction edge: the band's two branches lie 12 meV apart. The edge lies 0.041 Å⁻¹ from the zone-boundary point k = (0, 0, 1.5), where time reversal makes them meet, and under 1 meV lower than the band there. Near that point they part by 2αk, with a linear coefficient α of 0.15 eV Å across [0 0 1] and next to nothing along it. The spins circle round the point at right angles to k, in Rashba's pattern. Their component along any one axis makes up at most 50% of their squared length, with each direction of k weighted by its splitting squared. Rashba's pattern makes up 100% of the spins' squared length, with the same weights."]}, "run_times": {"this_property": ["r²SCAN single point, 2 runs (4 atoms): 5 s (75 k-points) and 5 s (338 k-points) on 4 vCPUs (AMD EPYC).", "r²SCAN single point with band energies, 3 runs (4 atoms, 75 k-points): from 4 s (bands at 14 k-points) to 9 s (bands at 68 k-points) on 4 vCPUs (AMD EPYC), summing to 18 s.", "r²SCAN+SOC single point with band energies (4 atoms, 75 k-points, with a search for the band edges over many further k-points): 11 s on 16 vCPUs (Intel Xeon).", "Together these used 4.8 vCPU-minutes."]}}